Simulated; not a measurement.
{"material": "amorphous SiO₂/largely crystalline HfO₂ with an oxide layer of 75% P and 25% Nb", "family": "dipole layers between amorphous silica and largely crystalline hafnia", "design": {"dopant": "Nb", "codopant": "P", "share": 75}, "added_cations_1e14_per_cm2": {"Nb": 1.81, "P": 5.44}, "method": "Learned potentials made this structure. NEP89 quenched the two films, and PET-MAD relaxed them, and then, with every mass set to 25 u, melted the middle of the stack at 5000 K, held it at 3200 K for 4.5 ps, cooled it to 1400 K in 9 ps and then to 100 K, and relaxed it. r²SCAN at 500 eV (PAW, Γ point, dipole correction) then relaxed it for up to 12 steps, towards 0.12 eV/Å. Atoms tagged 0 stayed where the potentials put them, and those tagged 2 moved as one body. The undoped stacks' and crystalline oxides' values were calculated beforehand in the DFT code, with the same PAW files. A threshold shift is the vacuum step of a blank, which is the same stack with a layer of HfO₂, less this stack's. Each film's order is measured by the strongest Bragg peak of its outermost 12 cations, which is 1 in a perfect crystal. With only that many atoms, even a glass has a sizeable peak by chance. They are mostly atoms that are held during the melt, so either film can be less ordered nearer the layer. A cell counts only if a chain of bonds to oxygen joins the silica to the hafnia. By our own rule, a bond is within 1.25 times the sum of two covalent radii, or 3.1 Å for Ag, Cd, Hg, Tl, Pb, Bi and Po. This test wasn't applied to the blank's cells, or to those of the check against measurements. In trials with P alone, no chain of bonds joined the silica to the hafnia in 3 of 16 cells. The shift of such a cell is that of two separate faces with the oxide between them, and not of a bonded gate stack.", "check_against_measurements": "This method missed its check: for six elements, differences between mean shifts were 0.32 V off, where 0.25 was allowed and predicting no change gives 0.44. That supports a large change's direction, and not its size. The other quantities are unchecked. No measured shift was compared for Nb. No measured shift was compared for P.", "limits": "There is no silicon channel, gate metal or fixed charge, and the layer was put at the interface by hand. The potentials have no explicit long-range electrostatics. PET-MAD's energies favour large dipoles more than r²SCAN's do, so it probably exaggerates differences between layers. The slab's free faces can set its gap. The melt's height is fixed by an assumed volume for each oxide, which the added thickness mostly repeats.", "zero_of_the_shifts": "The blank only adds HfO₂ to HfO₂, which should shift nothing, yet its vacuum step lies 0.26 ± 0.05 V from that of the stack with no layer, for an unknown cause. So the zero of these shifts is unsure by about that much, and those from the blank were mostly more negative than the measured ones.", "threshold_shift_of_all_cells_V": {"mean": -0.595, "standard_error": 0.086, "cells": 114, "mean_from_the_stack_with_no_layer": -0.318}, "r2SCAN": {"vacuum_step_hafnia_less_silica_eV": -0.248, "slab_gap_eV": 3.501, "highest_filled_state_shares": {"O": 0.95, "Si": 0.0, "Hf": 0.05, "P": 0.0, "Nb": 0.0}, "lowest_empty_state_shares": {"O": 0.32, "Si": 0.0, "Hf": 0.05, "P": 0.01, "Nb": 0.61}, "threshold_shift_V": -1.574, "largest_force_left_eV_per_angstrom": 0.115, "dopants": {"Nb": {"effective_coordination_number": 4.57, "oxygen_bond_angstrom": 1.925, "share_of_its_oxygens_on_Si": 0.09, "share_of_its_oxygens_on_Hf": 0.45}, "P": {"effective_coordination_number": 3.93, "oxygen_bond_angstrom": 1.536, "share_of_its_oxygens_on_Si": 0.3, "share_of_its_oxygens_on_Hf": 0.35}}, "strongest_Bragg_peak_of_the_outermost": {"Hf": 1.0, "Si": 0.72}, "fewest_bonds_to_cut_to_part_the_films": 5, "Si_O_Si_bridges": 44, "oxygens_on_one_Si": 8, "O_O_bonds": 0}, "structure_from_the_learned_potentials": {"cell_angstrom": [10.5, 10.5, 30.0], "elements": "O O Si O O O O O O Si Si Si Si O O Si O Si O O O Si Si O O Si O O Si O O O O Si O Si Si O O Si O O O O O O O O Si O O O Si O O O O Si Si Si Si O Si Si O O O O O Si O O Hf O O Hf O Hf Hf O O O Hf Hf O O Hf O Hf O Hf O O O Hf O Hf O O O O O Hf O O O O O O O O O O O O O O O O Hf O O Hf Hf O O O Hf O O Hf Hf O O O Hf O O Hf Hf O Hf Hf Hf O O O O O O O O O O O P P O P O Nb O Nb O O P P O O P O O", "tags": "1100100101001000111011101110101010011110011010010110010101100001001110102121212121212111222222121111122122221112111121111112112222112222122121221111111111111111111111111111", "positions_angstrom": [[2.456, 4.946, 11.025], [4.232, 8.478, 9.864], [0.344, 5.976, 6.189], [9.718, 9.804, 5.378], [4.054, 2.563, 10.403], [4.152, 6.838, 7.876], [7.251, 0.693, 5.262], [8.599, 2.99, 12.176], [0.529, 8.757, 7.496], [8.095, 4.361, 12.854], [0.458, 9.596, 8.868], [3.5, 6.407, 6.449], [3.992, 5.144, 11.71], [6.832, 5.11, 6.739], [0.654, 3.058, 7.921], [5.507, 4.121, 6.608], [6.592, 10.223, 9.755], [9.421, 8.597, 11.085], [8.112, 5.567, 9.175], [6.113, 8.684, 7.882], [1.254, 2.733, 10.404], [5.301, 3.412, 9.743], [9.142, 5.729, 10.423], [4.323, 5.068, 5.992], [10.237, 9.144, 12.331], [3.023, 9.213, 10.665], [4.04, 4.117, 12.991], [5.189, 3.599, 8.116], [0.266, 2.098, 9.208], [5.562, 2.706, 5.736], [6.572, 4.032, 13.272], [8.28, 10.356, 7.465], [5.558, 9.185, 12.25], [6.818, 10.139, 8.148], [4.544, 0.043, 5.346], [3.697, 1.589, 11.662], [5.249, 3.154, 13.512], [8.215, 5.479, 11.711], [9.606, 9.474, 9.734], [5.759, 1.071, 5.899], [3.595, 9.379, 7.496], [4.499, 6.566, 12.305], [6.741, 2.755, 10.196], [9.48, 6.137, 7.119], [4.961, 1.766, 12.695], [8.721, 3.647, 7.469], [3.735, 7.748, 5.487], [1.656, 9.1, 9.848], [0.486, 8.895, 5.862], [9.267, 1.963, 9.88], [9.875, 7.129, 10.606], [1.92, 6.02, 6.667], [4.563, 8.34, 8.3], [7.552, 0.693, 11.76], [1.916, 9.595, 5.417], [5.068, 4.831, 10.528], [0.292, 7.362, 5.293], [4.406, 8.113, 12.79], [6.804, 9.793, 11.322], [8.717, 0.44, 5.994], [3.476, 9.358, 5.868], [0.119, 4.393, 5.71], [10.071, 3.192, 6.704], [8.027, 2.06, 10.971], [9.642, 1.796, 5.992], [0.574, 0.648, 8.492], [2.989, 8.564, 12.143], [3.48, 0.232, 10.872], [0.141, 1.826, 17.126], [8.234, 5.179, 7.606], [7.836, 8.559, 11.408], [5.866, 0.78, 7.495], [6.644, 5.951, 23.211], [8.013, 6.44, 18.988], [4.895, 7.064, 22.92], [6.724, 5.922, 17.473], [6.643, 4.578, 24.684], [5.002, 4.767, 20.49], [1.397, 3.287, 24.312], [8.244, 9.362, 17.762], [3.146, 4.578, 24.682], [6.428, 0.703, 21.041], [8.396, 8.537, 24.307], [3.141, 1.484, 19.298], [1.398, 9.792, 22.725], [2.322, 5.31, 18.774], [8.467, 4.898, 20.517], [10.213, 4.972, 18.611], [3.144, 5.951, 23.209], [3.145, 9.828, 24.683], [10.145, 0.704, 23.207], [10.145, 4.58, 24.684], [3.145, 2.137, 24.738], [6.645, 7.387, 24.736], [1.27, 9.557, 20.62], [1.397, 4.542, 22.728], [8.335, 8.382, 19.437], [10.207, 5.853, 21.099], [4.845, 0.369, 19.057], [2.705, 1.768, 17.302], [5.814, 7.045, 16.088], [8.393, 4.542, 22.729], [8.396, 3.287, 24.311], [1.331, 7.344, 17.77], [10.145, 2.139, 24.736], [3.144, 7.387, 24.734], [4.895, 1.816, 22.921], [10.145, 7.39, 24.735], [1.528, 3.836, 16.596], [10.482, 9.857, 16.047], [3.396, 6.328, 16.182], [8.394, 9.792, 22.723], [1.641, 2.821, 19.831], [10.327, 0.556, 21.088], [7.741, 2.035, 15.849], [8.448, 1.369, 18.677], [8.395, 7.066, 22.92], [3.156, 5.486, 21.08], [6.654, 5.706, 21.168], [6.468, 1.802, 19.374], [3.128, 0.416, 21.081], [6.977, 3.754, 19.606], [8.888, 0.405, 16.7], [6.645, 0.701, 23.211], [1.377, 0.317, 19.095], [10.174, 8.527, 20.149], [10.144, 9.83, 24.677], [1.396, 8.537, 24.308], [4.895, 9.789, 22.726], [1.397, 1.819, 22.92], [10.307, 1.744, 19.543], [1.277, 4.668, 20.522], [4.896, 4.54, 22.726], [6.646, 2.137, 24.737], [6.646, 9.828, 24.682], [4.896, 8.535, 24.31], [4.562, 2.895, 19.896], [8.395, 1.818, 22.92], [3.145, 0.701, 23.212], [3.24, 7.182, 18.451], [1.395, 7.067, 22.919], [4.978, 9.664, 20.638], [10.144, 5.952, 23.212], [4.896, 3.286, 24.309], [3.17, 8.471, 19.997], [8.345, 6.328, 16.266], [2.365, 1.685, 12.684], [4.035, 8.494, 17.02], [0.158, 5.851, 15.582], [1.743, 10.102, 14.076], [0.68, 4.054, 12.587], [4.288, 8.114, 14.446], [9.398, 7.57, 14.329], [8.793, 5.049, 14.169], [6.527, 8.574, 20.192], [6.428, 2.687, 16.234], [1.086, 4.128, 11.188], [9.756, 3.336, 20.584], [1.452, 1.048, 13.786], [6.628, 4.167, 16.609], [10.016, 9.573, 14.244], [10.471, 4.755, 10.242], [0.895, 5.563, 17.397], [5.815, 1.955, 17.4], [5.35, 2.691, 15.082], [9.275, 6.246, 15.067], [4.34, 7.483, 15.885], [1.764, 1.987, 15.041], [8.404, 10.225, 14.747], [1.509, 2.322, 16.562], [10.443, 1.104, 13.578], [5.041, 6.004, 18.762]]}, "structure_after_r2SCAN": {"cell_angstrom": [10.5, 10.5, 30.0], "elements": "O O Si O O O O O O Si Si Si Si O O Si O Si O O O Si Si O O Si O O Si O O O O Si O Si Si O O Si O O O O O O O O Si O O O Si O O O O Si Si Si Si O Si Si O O O O O Si O O Hf O O Hf O Hf Hf O O O Hf Hf O O Hf O Hf O Hf O O O Hf O Hf O O O O O Hf O O O O O O O O O O O O O O O O Hf O O Hf Hf O O O Hf O O Hf Hf O O O Hf O O Hf Hf O Hf Hf Hf O O O O O O O O O O O P P O P O Nb O Nb O O P P O O P O O", "tags": "1100100101001000111011101110101010011110011010010110010101100001001110102121212121212111222222121111122122221112111121111112112222112222122121221111111111111111111111111111", "positions_angstrom": [[2.479, 4.992, 10.905], [4.231, 8.43, 9.857], [0.344, 5.976, 6.189], [9.718, 9.804, 5.378], [4.048, 2.612, 10.269], [4.152, 6.838, 7.876], [7.251, 0.693, 5.262], [8.656, 3.051, 12.126], [0.529, 8.757, 7.496], [8.143, 4.419, 12.8], [0.458, 9.596, 8.868], [3.5, 6.407, 6.449], [3.999, 5.197, 11.615], [6.832, 5.11, 6.739], [0.654, 3.058, 7.921], [5.507, 4.121, 6.608], [6.644, 10.223, 9.747], [9.494, 8.61, 11.064], [8.114, 5.576, 9.163], [6.113, 8.684, 7.882], [1.281, 2.757, 10.361], [5.339, 3.444, 9.718], [9.181, 5.759, 10.378], [4.323, 5.068, 5.992], [10.422, 9.132, 12.237], [3.047, 9.235, 10.619], [4.046, 4.144, 12.869], [5.189, 3.599, 8.116], [0.282, 2.098, 9.2], [5.562, 2.706, 5.736], [6.593, 4.108, 13.122], [8.28, 10.356, 7.465], [5.613, 9.23, 12.167], [6.818, 10.139, 8.148], [4.544, 0.043, 5.346], [3.754, 1.591, 11.489], [5.285, 3.192, 13.319], [8.276, 5.551, 11.676], [9.6, 9.497, 9.712], [5.759, 1.071, 5.899], [3.595, 9.379, 7.496], [4.482, 6.622, 12.202], [6.773, 2.788, 10.172], [9.48, 6.137, 7.119], [5.036, 1.81, 12.481], [8.721, 3.647, 7.469], [3.735, 7.748, 5.487], [1.665, 9.101, 9.83], [0.486, 8.895, 5.862], [9.284, 1.985, 9.846], [9.919, 7.157, 10.514], [1.92, 6.02, 6.667], [4.563, 8.34, 8.3], [7.608, 0.744, 11.731], [1.916, 9.595, 5.417], [5.114, 4.868, 10.477], [0.292, 7.362, 5.293], [4.471, 8.166, 12.706], [6.886, 9.832, 11.313], [8.717, 0.44, 5.994], [3.476, 9.358, 5.868], [0.119, 4.393, 5.71], [10.071, 3.192, 6.704], [8.065, 2.106, 10.947], [9.642, 1.796, 5.992], [0.574, 0.648, 8.492], [3.044, 8.67, 12.125], [3.569, 0.246, 10.668], [0.314, 2.069, 16.833], [8.234, 5.179, 7.606], [7.93, 8.616, 11.46], [5.866, 0.78, 7.495], [6.774, 6.306, 22.895], [8.223, 6.725, 18.784], [5.025, 7.42, 22.604], [6.933, 5.854, 17.395], [6.773, 4.933, 24.368], [5.063, 5.092, 20.227], [1.527, 3.642, 23.996], [8.293, 9.644, 17.53], [3.276, 4.934, 24.366], [6.594, 1.072, 20.73], [8.526, 8.893, 23.991], [3.307, 1.809, 19.008], [1.528, 10.148, 22.409], [2.631, 5.52, 18.461], [8.608, 5.214, 20.245], [10.61, 5.294, 18.272], [3.274, 6.306, 22.893], [3.275, 10.183, 24.367], [10.275, 1.06, 22.891], [10.275, 4.936, 24.368], [3.276, 2.492, 24.422], [6.776, 7.742, 24.42], [1.416, 9.893, 20.323], [1.527, 4.897, 22.412], [8.463, 8.662, 19.194], [10.319, 6.188, 20.771], [5.014, 0.697, 18.778], [2.889, 2.028, 17.008], [5.962, 6.935, 15.921], [8.524, 4.898, 22.413], [8.526, 3.642, 23.995], [1.609, 7.646, 17.561], [10.275, 2.494, 24.42], [3.274, 7.742, 24.418], [5.025, 2.171, 22.605], [10.275, 7.745, 24.419], [1.722, 4.06, 16.229], [10.559, 9.989, 15.913], [3.466, 6.452, 15.987], [8.524, 10.147, 22.407], [1.821, 3.149, 19.544], [10.487, 0.909, 20.77], [7.87, 2.185, 15.468], [8.622, 1.672, 18.37], [8.525, 7.422, 22.604], [3.268, 5.921, 20.749], [6.763, 5.918, 20.862], [6.635, 2.14, 19.051], [3.279, 0.782, 20.781], [7.202, 4.21, 18.945], [8.99, 0.627, 16.458], [6.775, 1.057, 22.895], [1.561, 0.636, 18.796], [10.314, 8.882, 19.856], [10.274, 10.186, 24.361], [1.526, 8.893, 23.992], [5.025, 10.144, 22.41], [1.527, 2.174, 22.604], [10.486, 2.062, 19.21], [1.386, 5.008, 20.136], [5.026, 4.895, 22.41], [6.776, 2.492, 24.421], [6.776, 10.184, 24.366], [5.026, 8.89, 23.994], [4.803, 3.22, 19.588], [8.525, 2.173, 22.604], [3.275, 1.057, 22.896], [3.458, 7.456, 18.351], [1.525, 7.422, 22.603], [5.139, 10.005, 20.356], [10.274, 6.308, 22.896], [5.026, 3.641, 23.993], [3.343, 8.817, 19.809], [8.552, 6.341, 16.209], [2.43, 1.654, 12.477], [4.338, 8.556, 16.861], [0.335, 6.088, 15.292], [1.845, 10.169, 14.007], [0.761, 4.1, 12.527], [4.488, 8.174, 14.34], [9.318, 7.65, 14.185], [8.876, 5.088, 14.099], [6.667, 8.866, 19.984], [6.558, 2.812, 15.899], [1.126, 4.162, 11.118], [9.896, 3.67, 20.205], [1.537, 1.085, 13.627], [6.695, 4.301, 16.163], [10.103, 9.6, 14.135], [10.496, 4.773, 10.184], [1.286, 5.87, 17.036], [6.038, 2.088, 17.116], [5.396, 2.665, 14.851], [9.368, 6.327, 14.936], [4.548, 7.493, 15.752], [1.888, 2.128, 14.768], [8.509, 10.317, 14.541], [1.681, 2.556, 16.266], [10.54, 1.132, 13.389], [5.228, 6.288, 18.551]]}, "notes_on_the_results": {"note": "This is one small cell. Its step scatters from cell to cell by 0.6 to 1.2 V, depending on the layer, so only the mean of many is a prediction. A state's shares are as the DFT code divides it among the atoms, and another division would give other shares. In 30 of the 114 cells in the mean, cutting 3 bonds or fewer would part the two films. The other 84 have a mean shift of −0.62 ± 0.10 V."}, "run_times": ["melt and quench of 2 cells with the learned potential PET-MAD, 64 runs (172 atoms): 2,128 to 6,033 s each on 4 vCPUs (AMD EPYC, Intel Xeon).", "r²SCAN relaxation, 127 runs (172 atoms): 105 to 955 s each on 16 vCPUs (AMD EPYC, Intel Xeon).", "HSE06 single point, 3 runs (172 atoms): 422 to 523 s each on 16 vCPUs (AMD EPYC, Intel Xeon)."]}